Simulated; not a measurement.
{"formula": "TaS3", "space_group": "C2/m", "property": "surface energy and work function", "of": {"face": "(4 0 1)", "terminations": ["S, with TaS (out of TaS2) at 1.73 Å, S (out of TaS) at 1.92 Å, half a plane of S at 2.75 Å, half a plane of S at 3.52 Å, Ta at 3.76 Å, S at 3.98 Å, 3 S (out of 4 S) at 4.25 Å, Ta (out of TaS) at 5.13 Å and TaS2 at 5.37 Å beneath it as cut", "S (out of TaS), with S (out of 4 S) at 0.80 Å, half a plane of S at 1.60 Å, Ta at 1.84 Å, S at 2.06 Å, half a plane of S at 2.31 Å, Ta (out of TaS) at 3.21 Å, S (out of TaS2) at 3.50 Å, TaS2 at 3.76 Å, TaS at 3.99 Å, 4 S at 4.86 Å and Ta at 5.38 Å beneath it as cut"]}, "method": {"name": "r²SCAN+rVV10 on a slab", "program": "dft"}, "notes": ["The cut isn't flat, but goes round some atoms.", "The cut breaks 1.7 Ta–S (2.55 to 2.76 Å) bonds per nm², for the two new faces together.", "The slab's two sides differ, so its energy and stress are their means, and any pair of numbers is in the order of the terminations.", "The slab is bare and stoichiometric. A learned potential (PET-OMat) chose its cut and starting positions, from which r²SCAN+rVV10 relaxed it, with its middle held.", "The values leave out spin–orbit coupling."], "caution": "Some of these results are doubtful; see the notes after them.", "values": {"mean_surface_energy_J_per_m2": null, "work_function_eV": null}, "structure": {"cell": {"a": 20.056, "b": 3.348, "c": 15.172, "beta": 112.26}, "sites": [["Ta", "4i", 0.151, 0, 0.4506], ["Ta", "4i", 0.1512, 0, 0.951], ["Ta", "4i", 0.3276, 0, 0.7883], ["S", "4i", 0.1033, 0, 0.269], ["S", "4i", 0.1029, 0, 0.0849], ["S", "4i", 0.2741, 0, 0.592], ["S", "4i", 0.2689, 0, 0.2599], ["S", "4i", 0.2738, 0, 0.9316], ["S", "4i", 0.3804, 0, 0.1832], ["S", "4i", 0.3795, 0, 0.446], ["S", "4i", 0.4493, 0, 0.1091], ["S", "4i", 0.45, 0, 0.5889]], "relaxed_in": "r²SCAN+rVV10", "starting_structure": "a measured one from the Crystallography Open Database", "slab": {"atoms": 72, "thickness_A": 11.9, "surface_cell": {"a": 3.35, "b": 35.42, "gamma": 87.3}}}, "ground_state": {"method": "r²SCAN+rVV10", "program": "dft", "energy_above_hull_meV_per_atom": 0, "magnetic_order": "none"}, "notes_on_the_results": {"notes": ["More than 3.5 Å below the face, neighbouring atoms move 0.7 Å against each other as the slab relaxes, so it may no longer be a piece of this crystal. So its figures are unreliable, and none is given as a value."], "on_the_method": {"known_error": "None applies, since it gives no value."}}, "run_times": {"this_property": ["The learned potential PET-OMat, first guess at the structure, which DFT may not use (24 atoms): 12 s on 4 vCPUs (AMD EPYC).", "The learned potential PET-OMat, screening and relaxations of candidate slabs, 4 runs: from 2.7 min (at most 112 atoms, 1 face) to 5.7 min (at most 112 atoms, 12 faces) on 16 vCPUs, summing to 18 min.", "r²SCAN+rVV10 relaxation in a fixed cell, 4 runs (cell with vacuum): from 27 s (48 atoms, 33 k-points, 5 steps) to 5.0 min (72 atoms, 22 k-points, 9 steps) on 16 vCPUs, summing to 9.5 min.", "r²SCAN+rVV10 single point, 7 runs: from 46 s (24 atoms, 476 k-points) to 3.4 min (72 atoms, 34 k-points, cell with vacuum) on 16 vCPUs (AMD EPYC), summing to 10 min.", "Together these used 10 vCPU-hours.", "These runs were for 4 cuts of its faces together."]}}